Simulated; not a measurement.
{"formula": "Rb2Pb2Te2S", "space_group": "C2/m", "property": "electric field gradients and quadrupole couplings", "method": {"name": "r²SCAN+rVV10", "program": "dft", "known_error": "In our tests on 74 crystals, 83 quadrupole couplings of various elements lay typically 10% from the measured ones, and within 25% four times in five, though small ones can be far off."}, "notes": ["The gradients are for atoms at rest. Vzz is the tensor's principal value of largest size. A coupling is the size of eQVzz/h, for the isotope's tabulated quadrupole moment Q (Stone, IAEA, INDC(NDS)-0833, 2021).", "Spin–orbit coupling is left out, which can move the gradients at and beside Pb and Te. In our tests it moved some heavy elements' by next to nothing, and Bi's in Bi₂Se₃ by over half.", "We haven't compared a gradient at Pb with measurement, so the known error doesn't cover it.", "The remaining notes are on the crystal's structure and ground state.", "Without spin–orbit coupling, the gap in r²SCAN+rVV10 of a compound of Pb, Bi or Po can be far wider than the real one, as it is in PbTe and Bi₂Te₃.", "With spin–orbit coupling a gap in r²SCAN+rVV10 is usually too narrow, so it needn't be nearer the real one than the gap without."], "structure": {"cell": {"a": 16.154, "b": 4.927, "c": 8.149, "beta": 120.2}, "sites": [["Rb", "4i", 0.4619, 0, 0.6957], ["Pb", "4i", 0.1909, 0, 0.1064], ["Te", "4i", 0.1631, 0, 0.7063], ["S", "2a", 0, 0, 0]], "relaxed_in": "r²SCAN+rVV10", "starting_structure": "a calculated one from the Alexandria database"}, "values": {"sites": {"Rb": {"Vzz_1e21_V_per_m2": 5.11, "asymmetry": 0.66, "Vzz_axis": "at 83° to its shortest bond (to S)", "isotope": "87Rb", "quadrupole_coupling_size_MHz": 16.5, "highest_NQR_line_MHz": 8.84}, "Pb": {"Vzz_1e21_V_per_m2": 12.3, "asymmetry": 0.75}, "Te": {"Vzz_1e21_V_per_m2": 14.0, "asymmetry": 0.3}, "S": {"Vzz_1e21_V_per_m2": 8.55, "asymmetry": 0.41, "isotope": "33S", "quadrupole_coupling_size_MHz": 14.3, "highest_NQR_line_MHz": 7.37}}}, "ground_state": {"method": "r²SCAN+rVV10", "program": "dft", "energy_above_hull_meV_per_atom": 71, "magnetic_order": "none"}, "run_times": {"this_property": ["r²SCAN+rVV10 single point with electric field gradients (7 atoms, 135 k-points): 30 s on 4 vCPUs (Intel Xeon)."]}}